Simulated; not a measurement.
{"step": "H in the N vacancy → the vacancy + H on a nearby anion, in a cell of charge +2", "site": "a vacancy of N", "place": "6.2 Å into the GaN from interface 1, GaN(1-100) under SiO₂", "stack": "SiO₂ on GaN(1-100)", "series": ["the reactions of one N vacancy (at N87, a vacancy of N) in a stack of SiO₂ on GaN(1-100), by the reagent", "the step H in the N vacancy → the vacancy + H on a nearby anion, in a cell of charge +2, at the N vacancy of GaN in a stack of SiO₂ on GaN(1-100), by its depth at interface 1, GaN(1-100) under SiO₂"], "model": "The clean cell has 269 atoms and is 12.7 × 10.4 Å in the plane. It repeats 13 Å of GaN and 12 Å of amorphous SiO₂, with no vacuum. In the plane the GaN has r²SCAN's lattice constant (a = 3.184 Å). The film is one small, fully bonded network of about 2.2 g/cm³, which stands in for the glass. Each face has seven Ga–O and seven N–Si bonds to the film. The cell is one of 48 networks that were annealed by switching bonds under a model of springs, with four H atoms on chosen sorts of site. The learned potential PET-MAD relaxed the lowest, and r²SCAN chose among eight for a low energy, a clean gap, a small field in the channel and a usual density. The cell was aged until 47 anneals and pushes with PET-MAD proposed nothing that r²SCAN put 0.01 eV lower. r²SCAN then relaxed its atoms and its period. A real interface has many local structures, and this is only one.", "method": "Plane-wave PAW DFT in our DFT code, with waves that fade out about a cutoff of 510 eV and end at 561, the one k-point (¼, ¼, ¼) and 0.01 eV of Gaussian smearing. A model of springs sketched routes for this step, with its possible partners and the sides from which they meet. A learned potential followed those, and proposed 4 routes. The meta-GGA r²SCAN took a single point at each one's top, and relaxed the ends of each, with all atoms free in a fixed lattice. It ran a climbing-image nudged elastic band of five inner images on 3 of them, and the one with about the lowest top is given, with a preference for the named bonds and for low ends. The screened hybrid HSE06 then relaxed that route's ends and band again. The values in the double range-separated hybrid HISS are single points on HSE06's structures. A charge's periodic images are removed by this study's own solution of Komsa and Pasquarello's model for layered dielectrics. A band edge is the bulk's in the same functional, lined up by the potential in its layer. Every functional's start, top and end were solved with a search for lower electronic states. This is one step at one site of one model, and another mechanism can be lower. The energies have no vibrations, tunnelling or temperature.", "known_errors": "Against 10 measured activation energies of H₂'s reaction with dangling bonds and of the H's loss, with zero-point terms, HSE06 was 0.35 eV off on average (16% of their size). That missed our marks, but beat predicting no change between like cases. The others' mean misses were: HISS 0.36 eV (17%), r²SCAN 0.39 eV (18%). At the Si and Ge of a channel, its barriers counted from H₂ in the gas were on average 0.33 eV too low (21%), and its energies to free an H atom 0.48 eV too high (18%). Some of the measured barriers count from H₂ dissolved in the oxide, which could move that first error by 0.1 eV (6%) either way. Those are all in Si, SiGe, SiC or SiO₂, and no other material's, passivant's or step's energy was checked. In 162 cases drawn at random, a wider search from another seed found a top over 0.1 eV lower in r²SCAN for 11, by up to 1.05 eV (65% of its barrier). In 124 cases, VASP's r²SCAN barrier on the same structures differed by 0.01 eV on average (0.9%).", "notes": ["In HSE06 and r²SCAN the top still has the start's bonds unstretched. They change between other images, where a top of their own wasn't climbed, and could be higher."], "conventions": "The reaction energy is the end's less the start's. Each is this route's own local minimum, with the reactants or the products side by side, and their lowest form can lie well under it. Atoms keep their numbers in the clean stack, but for added ones and the site's own H, which follow those, and z runs across the layers. Each near atom is given in one periodic image, so a bond may cross the cell's edge. An IAO charge is an atom's charge in our DFT code's intrinsic atomic orbitals. This thin cell's gap is wider than the bulk's, so it can hold a carrier on atoms that it would leave in a thick layer.", "bonds_in_HSE06": {"broken": ["N88–Ga105"], "formed": ["N88–H270", "Ga105–H270"]}, "barrier_eV": {"HSE06": 2.24, "HISS": 2.51, "r²SCAN": 2.18}, "reverse_barrier_eV": {"HSE06": 1.07, "HISS": 1.19, "r²SCAN": 0.99}, "reaction_energy_eV": {"HSE06": 1.17, "HISS": 1.33, "r²SCAN": 1.19}, "agreement_of_the_functionals": {"spread_of_the_barrier": "0.33 eV, or 15% of HSE06's barrier", "all_give_the_reaction_energy_one_sign": true}, "paths": {"HSE06": {"distance_along_it_angstrom": [0.0, 0.67, 1.24, 1.96, 2.64, 3.32, 4.02], "uncorrected_energy_eV": [0.0, 0.11, 0.71, 2.24, 1.33, 1.26, 1.19], "lengths_angstrom": {"Ga69–H270": [1.96, 1.91, 1.78, 1.72, 2.07, 2.28, 2.44], "N88–Ga105": [1.97, 1.97, 1.98, 2.01, 2.09, 2.58, 2.91], "N88–H270": [3.11, 2.77, 2.29, 1.48, 1.03, 1.02, 1.01], "Ga105–H270": [3.83, 3.32, 2.83, 2.4, 2.07, 1.92, 1.93]}}, "r²SCAN": {"distance_along_it_angstrom": [0.0, 0.59, 1.3, 1.97, 2.65, 3.29, 4.02], "uncorrected_energy_eV": [0.0, 0.07, 0.81, 2.18, 1.39, 1.3, 1.21], "lengths_angstrom": {"Ga69–H270": [1.95, 1.91, 1.76, 1.71, 2.06, 2.28, 2.45], "N88–Ga105": [1.98, 1.97, 1.99, 2.01, 2.1, 2.58, 2.91], "N88–H270": [3.11, 2.83, 2.23, 1.48, 1.03, 1.02, 1.01], "Ga105–H270": [3.84, 3.39, 2.79, 2.4, 2.07, 1.91, 1.91]}}}, "hydrogen's_vibrations_in_r²SCAN": {"moving_atoms_with_all_others_held": ["H270"], "harmonic_modes_per_cm": {"start": [668, 681, 799], "top": ["1373i", 765, 1473], "end": [560, 591, 3448]}, "zero_point_energy_to_add_eV": {"barrier": {"H": 0.006, "D": 0.004}, "reverse_barrier": {"H": -0.146, "D": -0.104}, "reaction_energy": {"H": 0.152, "D": 0.108}}}, "rates": {"about": "Estimates as (kT/h) exp(−barrier/kT), with any zero-point term above, and with no entropy or tunnelling. They are for atoms that already lie as at that end, so the supply of a reactant isn't in them. A barrier under 0.15 eV has none, nor has a path with no top between its ends, or an end that is held or that lies over a dip. The isotope ratio is from the harmonic partition functions of the modes above. An error of 0.1 eV is a factor of 18 at 125 °C, and of 6 at 400 °C.", "forward at 125 °C": {"log10_per_second": {"HSE06": -15.5, "HISS": -18.9, "r²SCAN": -14.8}, "spread_in_decades": 4.1, "rate_over_that_with_D_for_every_moving_H": 1.1}, "forward at 400 °C": {"log10_per_second": {"HSE06": -3.7, "HISS": -5.7, "r²SCAN": -3.2}, "spread_in_decades": 2.5, "rate_over_that_with_D_for_every_moving_H": 1.3}, "reverse at 125 °C": {"log10_per_second": {"HSE06": 1.2, "HISS": -0.3, "r²SCAN": 2.2}, "spread_in_decades": 2.5, "rate_over_that_with_D_for_every_moving_H": 4.0}, "reverse at 400 °C": {"log10_per_second": {"HSE06": 6.2, "HISS": 5.3, "r²SCAN": 6.8}, "spread_in_decades": 1.5, "rate_over_that_with_D_for_every_moving_H": 2.5}}, "electrons_in_HSE06": {"gap of GaN, eV": 3.21, "start": {"iao_charges": {"H270": -0.17, "Ga69": 0.8, "Ga85": 0.85, "Ga78": 0.82, "Ga99": 0.87, "N88": -0.84}, "localised orbitals over the valence edge of GaN": [{"eV": 3.13, "spin": "both", "filling": 0.0, "largest_shares": {"H270": 0.13, "Ga99": 0.1, "Ga78": 0.05, "N119": 0.04}}]}, "top": {"iao_charges": {"H270": 0.16, "Ga69": 0.68, "Ga85": 0.74, "Ga78": 0.82, "Ga99": 0.74, "N88": -0.82}, "localised orbitals over the valence edge of GaN": [{"eV": -0.52, "spin": "both", "filling": 1.0, "largest_shares": {"N88": 0.13, "H270": 0.13, "Ga69": 0.06, "H163": 0.06}}, {"eV": 2.41, "spin": "both", "filling": 0.0, "largest_shares": {"Ga78": 0.23, "H270": 0.15, "N88": 0.08, "N64": 0.05}}]}, "end": {"iao_charges": {"H270": 0.23, "Ga69": 0.62, "Ga85": 0.71, "Ga78": 0.73, "Ga99": 0.77, "N88": -0.78}, "localised orbitals over the valence edge of GaN": [{"eV": -0.6, "spin": "both", "filling": 1.0, "largest_shares": {"H163": 0.12, "Ga69": 0.08, "Ga85": 0.06, "Ga78": 0.05}}, {"eV": 2.85, "spin": "both", "filling": 0.0, "largest_shares": {"Ga99": 0.22, "Ga78": 0.1, "N119": 0.06, "Ga69": 0.06}}]}}, "ends_in_HSE06": {"start": [{"atom": "H270", "bonds_angstrom": {}}, {"atom": "Ga69", "bonds_angstrom": {"N52": 1.892, "N88": 1.91, "N71": 1.914}, "bond_angles_degrees": [112.6, 112.9, 115.7]}, {"atom": "Ga85", "bonds_angstrom": {"N76": 1.884, "N67": 1.885, "N98": 1.89}, "bond_angles_degrees": [115.1, 117.2, 117.3]}, {"atom": "Ga78", "bonds_angstrom": {"N64": 1.889, "N96": 1.899, "N80": 1.907}, "bond_angles_degrees": [112.8, 114.9, 115.8]}, {"atom": "Ga99", "bonds_angstrom": {"N128": 1.878, "N119": 1.882, "N100": 1.884}, "bond_angles_degrees": [116.4, 117.3, 119.1]}, {"atom": "N88", "bonds_angstrom": {"Ga69": 1.91, "Ga86": 1.961, "Ga105": 1.975, "Ga70": 1.998}, "bond_angles_degrees": [104.2, 106.4, 108.8, 110.7, 111.3, 114.9]}], "end": [{"atom": "H270", "bonds_angstrom": {"N88": 1.006, "Ga105": 1.927}, "bond_angles_degrees": [165.1]}, {"atom": "Ga69", "bonds_angstrom": {"N52": 1.915, "N71": 1.953, "N88": 1.96}, "bond_angles_degrees": [101.7, 107.9, 110.2]}, {"atom": "Ga85", "bonds_angstrom": {"N76": 1.923, "N67": 1.925, "N98": 1.933}, "bond_angles_degrees": [109.2, 112.1, 112.8]}, {"atom": "Ga78", "bonds_angstrom": {"N64": 1.91, "N96": 1.922, "N80": 1.928}, "bond_angles_degrees": [110.1, 112.7, 113.3]}, {"atom": "Ga99", "bonds_angstrom": {"N128": 1.909, "N100": 1.91, "N119": 1.942}, "bond_angles_degrees": [110.3, 112.8, 114.3]}, {"atom": "N88", "bonds_angstrom": {"H270": 1.006, "Ga69": 1.96, "Ga86": 1.963, "Ga70": 1.975}, "bond_angles_degrees": [96.8, 106.4, 108.5, 112.3, 113.9, 116.7]}]}, "near_atoms_in_HSE06_angstrom": {"start": {"H270": [-1.57, 0.23, -0.58], "N88": [1.53, 0.19, -0.36], "Ga69": [0.09, 0.86, -1.41], "Ga105": [1.58, 0.84, 1.51], "Ga99": [-1.54, 0.94, 1.85], "Ga86": [1.57, -1.77, -0.42], "Ga85": [-1.61, -2.04, -0.44], "N119": [0.04, 0.2, 2.54], "N67": [-0.02, -2.4, -1.39], "N71": [-0.03, 2.77, -1.35], "N52": [-0.04, 0.17, -3.16], "N103": [1.57, -2.4, 1.41], "N98": [-1.6, -2.38, 1.42], "N100": [-1.59, 2.78, 1.44], "N107": [1.57, 2.78, 1.43], "Ga70": [3.17, 0.82, -1.31], "Ga82": [1.58, 3.42, -0.39], "Ga81": [-1.59, 3.41, -0.41], "Ga78": [-3.31, 0.87, -1.46], "N128": [-3.16, 0.17, 2.4], "N120": [3.16, 0.19, 2.41], "N68": [3.17, -2.4, -1.33], "N59": [3.15, 0.18, -3.14], "N80": [-3.17, 2.76, -1.34], "Ga38": [1.57, 0.82, -4.09], "N64": [-3.16, 0.16, -3.2], "Ga49": [-0.04, 3.42, -3.23], "N96": [-4.73, 0.17, -0.4]}, "top, those over 0.1 Å from the start": {"H270": [0.0, 0.0, 0.0], "N88": [1.44, 0.15, -0.3], "Ga69": [-0.05, 0.91, -1.46], "Ga99": [-1.51, 0.86, 1.66], "Ga85": [-1.57, -1.91, -0.42]}, "end, those over 0.1 Å from the start": {"H270": [1.49, 0.26, 0.35], "N88": [1.52, 0.08, -0.64], "Ga69": [-0.15, 0.78, -1.38], "Ga105": [1.58, 1.08, 2.09], "Ga99": [-1.55, 0.89, 1.63], "Ga86": [1.56, -1.88, -0.51], "Ga85": [-1.6, -1.82, -0.45]}}, "other_routes_in_r²SCAN": ["Its top lies 0.09 eV over the given one's.", "Its top lies 0.10 eV over the given one's."], "run_times": ["r²SCAN relaxation in our DFT code (269 atoms): 61 s on 16 vCPUs (AMD EPYC).", "r²SCAN single point with a search for lower states in our DFT code, 4 runs (269 atoms): 144 to 504 s each on 16 vCPUs (AMD EPYC, Intel Xeon, Intel Xeon 6975P-C).", "sketches of the reaction's routes from a model of springs: 6 s on 2 vCPUs (AMD EPYC).", "searches for saddles and their ends with a learned potential, and not DFT (269 atoms): 51 s on one shared H100.", "r²SCAN single point in our DFT code, 4 runs (269 atoms): 91 to 117 s each on 16 vCPUs (AMD EPYC 9755, Intel Xeon 6975P-C).", "r²SCAN relaxation of a reaction's end in our DFT code, 8 runs (269 atoms): 85 to 351 s each on 16 vCPUs (AMD EPYC, AMD EPYC 9755, Intel Xeon, Intel Xeon 6975P-C).", "r²SCAN elastic band in our DFT code, 3 runs (269 atoms): 1,004 to 1,172 s each on 16 vCPUs (AMD EPYC, Intel Xeon 6975P-C).", "HSE06 relaxation in our DFT code (269 atoms): 459 s on 16 vCPUs (AMD EPYC).", "HSE06 single point with a search for lower states in our DFT code (269 atoms): 43 s on one H200.", "HSE06 relaxation of a reaction's end in our DFT code, 2 runs (269 atoms): 470 to 662 s each on 16 vCPUs (AMD EPYC, Intel Xeon).", "HSE06 elastic band in our DFT code (269 atoms): 4,093 s on 32 vCPUs (AMD EPYC).", "HSE06 single point with a search for lower states in our DFT code, 3 runs (269 atoms): 733 to 1,054 s each on 32 vCPUs (AMD EPYC).", "HISS single point with a search for lower states in our DFT code, 3 runs (269 atoms): 869 to 1,230 s each on 32 vCPUs (AMD EPYC).", "HISS single point with a search for lower states in our DFT code (269 atoms): 66 s on one H200.", "r²SCAN displacements of hydrogen in our DFT code, 3 runs (269 atoms): 281 to 313 s each on 16 vCPUs (Intel Xeon, Intel Xeon 6975P-C)."]}